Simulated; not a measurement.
{"series": "S in place of C at the dislocations of 3C-SiC", "what_changes": "the dislocation", "about": "These values are gathered from the members' own records, and the series may have further members that aren't given here. A pair of members is compared in the methods that have both. The methods disagree on it if two put it in opposite orders, each by more than any stated margin, and it's otherwise too close to tell if one is within that margin. Signs are counted likewise. A percentage is null where the mean size is within the margin. Agreement between methods doesn't show that they're right.", "quantities": [{"quantity": "the binding energy at the best place found, with the Fermi level at mid-gap unless a note says otherwise, in eV (positive for attraction)", "methods_and_checks": ["Plane-wave PAW DFT, on periodic arrays of dislocations 1 to 4 nm apart. r²SCAN relaxed the structures, and the other methods are single points. This kind of calculation missed its small check against measurements. In Si, r²SCAN binds neutral O 44% and neutral B 90% more strongly than measured, and neutral Au 53% more weakly, though measurements average over sites. A weaker check of sites, mostly against images of nitride alloys, passed with 9 of 10: in eight cases in GaN, AlN and diamond (four from one experiment) r²SCAN puts the solute on the observed side of the core, as its size alone would, and in GaN it picks the dislocation that gathers more Al, but not the one that gathers more Mg. Binding energies in other hosts, and the charge levels, are unchecked."], "members": [{"member": "90° Shockley partial (C core; double period)", "note": "Its charge is +2 at the core and +2 in the perfect crystal.", "r²SCAN": 0.9, "HSE06": 0.91, "dielectric-dependent r²SCAN hybrid": 0.92}, {"member": "90° Shockley partial (Si core; double period)", "note": "Its charge is +2 at the core and +2 in the perfect crystal.", "r²SCAN": 1.25, "HSE06": 1.21, "dielectric-dependent r²SCAN hybrid": 1.28}, {"member": "30° Shockley partial (C core)", "note": "Its charge is +1 at the core and +2 in the perfect crystal.", "r²SCAN": 1.37, "HSE06": 1.0, "dielectric-dependent r²SCAN hybrid": 1.33}, {"member": "30° Shockley partial (Si core)", "note": "Its charge is +2 at the core and +2 in the perfect crystal.", "r²SCAN": 0.81, "HSE06": 0.79, "dielectric-dependent r²SCAN hybrid": 0.82}, {"member": "Lomer edge dislocation (C core)", "note": "Its charge is +2 at the core and +2 in the perfect crystal. Its record lists doubts.", "r²SCAN": 1.03, "HSE06": 1.06, "dielectric-dependent r²SCAN hybrid": 1.05}, {"member": "Lomer edge dislocation (Si core)", "note": "Its charge is +2 at the core and +2 in the perfect crystal. Its record lists doubts.", "r²SCAN": 2.86, "HSE06": 2.81, "dielectric-dependent r²SCAN hybrid": 2.94}, {"member": "perfect screw dislocation (glide set)", "note": "Its charge is +2 at the core and +2 in the perfect crystal.", "r²SCAN": 0.85, "HSE06": 0.86, "dielectric-dependent r²SCAN hybrid": 0.86}], "agreement": {"margin": 0.03, "all methods": {"on_each_member's_sign": {"agree": 7, "disagree": 0}, "on_each_pair's_order": {"agree": 19, "disagree": 2}}, "HSE06 against r²SCAN": {"on_each_member's_sign": {"agree": 7, "disagree": 0}, "on_each_pair's_order": {"agree": 19, "disagree": 2}, "mean_difference": -0.0614, "mean_absolute_difference_as_percent_of_the_mean_size": 5.8, "mean_absolute_difference_in_changes_between_members_as_percent_of_their_mean_size": 18.2}, "dielectric-dependent r²SCAN hybrid against r²SCAN": {"on_each_member's_sign": {"agree": 7, "disagree": 0}, "on_each_pair's_order": {"agree": 21, "disagree": 0}, "mean_difference": 0.0186, "mean_absolute_difference_as_percent_of_the_mean_size": 2.3, "mean_absolute_difference_in_changes_between_members_as_percent_of_their_mean_size": 5.4}}}]}